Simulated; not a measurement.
{"formula": "C15H12AgF3N4O3S", "space_group": "P-1", "property": "spin–orbit splittings at the band edges", "method": {"name": "r²SCAN with spin–orbit coupling", "program": "dft", "known_error": "In our tests on 11 semiconductors with no atom heavier than tellurium, r²SCAN's split-off energies were typically 5% under the measured ones (in Carrier and Wei, arXiv:cond-mat/0403409), while its gaps are usually too narrow, and its spin splittings have had only one test against measurement (Sakano et al., arXiv:1205.3005)."}, "notes": ["The bands, and so the gap, were made self-consistent with spin–orbit coupling, with no atom moved.", "The crystal has an inversion, which with time reversal keeps every level twofold, so no band's spins are split.", "Coordinates of k are in the reciprocal axes of the conventional cell.", "The remaining notes are on the crystal's structure and ground state.", "r²SCAN+rVV10 puts Cu's and Ag's filled d levels too high, so such a compound's gap is typically 0.6 to 1.1 eV too narrow, and can close."], "caution": "The crystal's structure or ground state is in some doubt; see the notes after the results.", "structure": {"cell": {"a": 9.538, "b": 9.635, "c": 10.759, "alpha": 110.38, "beta": 110.33, "gamma": 91.51}, "sites": [["Ag", "2i", 0.145, 0.2696, 0.0117], ["C", "2i", 0.084, 0.942, 0.3105], ["C", "2i", 0.1065, 0.1838, 0.4995], ["C", "2i", 0.1471, 0.0406, 0.4555], ["C", "2i", 0.1656, 0.2769, 0.6427], ["C", "2i", 0.2206, 0.555, 0.4035], ["C", "2i", 0.2478, 0.9938, 0.558], ["C", "2i", 0.2544, 0.8916, 0.9874], ["C", "2i", 0.2389, 0.5855, 0.2912], ["C", "2i", 0.2666, 0.2309, 0.746], ["C", "2i", 0.3071, 0.0878, 0.7006], ["C", "2i", 0.3376, 0.6032, 0.5361], ["C", "2i", 0.3755, 0.6685, 0.3153], ["C", "2i", 0.4027, 0.2735, 0.3075], ["C", "2i", 0.4748, 0.6845, 0.5594], ["C", "2i", 0.4924, 0.7176, 0.4479], ["O", "2i", 0.1361, 0.6779, 0.7316], ["O", "2i", 0.1906, 0.6083, 0.9393], ["O", "2i", 0.3992, 0.6845, 0.8833], ["N", "2i", 0.0324, 0.8596, 0.1917], ["N", "2i", 0.1264, 0.5276, 0.155], ["N", "2i", 0.3009, 0.2409, 0.1995], ["N", "2i", 0.3191, 0.3206, 0.8896], ["H", "2i", 0.0282, 0.2202, 0.4209], ["H", "2i", 0.0199, 0.5036, 0.1505], ["H", "2i", 0.1152, 0.49, 0.3844], ["H", "2i", 0.1315, 0.5851, 0.0931], ["H", "2i", 0.1333, 0.3869, 0.6759], ["H", "2i", 0.278, 0.8831, 0.5243], ["H", "2i", 0.3249, 0.5789, 0.6227], ["H", "2i", 0.3089, 0.4304, 0.9133], ["H", "2i", 0.3843, 0.0506, 0.7788], ["H", "2i", 0.3884, 0.6932, 0.2285], ["H", "2i", 0.402, 0.2191, 0.5336], ["H", "2i", 0.4169, 0.303, 0.9555], ["S", "2i", 0.2438, 0.6954, 0.8715], ["F", "2i", 0.1159, 0.9247, 0.97], ["F", "2i", 0.3295, 0.9126, 0.1249], ["F", "2i", 0.3282, 0.9849, 0.9547]], "relaxed_in": "r²SCAN+rVV10", "starting_structure": "a measured one from the Crystallography Open Database"}, "values": {"r²SCAN_gap_without_the_coupling_eV": 3.17, "r²SCAN_gap_with_the_coupling_eV": 3.16, "valence_top_at": "zone-boundary point k = (0.5, 0, 0)", "conduction_bottom_at": "zone-boundary point k = (0.5, 0, −0.5)", "valence_spin_splitting_meV": 0, "valence_spin_splitting_coefficient_α_eV_Å": 0, "conduction_spin_splitting_meV": 0, "conduction_spin_splitting_coefficient_α_eV_Å": 0}, "ground_state": {"method": "r²SCAN+rVV10", "program": "dft", "energy_above_hull_meV_per_atom": 295, "magnetic_order": "none"}, "notes_on_the_results": {"notes": ["Without the coupling, neither edge is a threefold level that lies clear of the other bands, so no split-off energy is given.", "The remaining notes are on the crystal's structure and ground state.", "The crystal's relaxation moved far from the starting structure.", "Its volume ends 9% smaller than in the measured structure from which it began. The calculation leaves out thermal and zero-point expansion."]}, "run_times": {"this_property": ["r²SCAN single point, 2 runs (78 atoms): 15 s (18 k-points) and 16 s (48 k-points) on 16 vCPUs.", "r²SCAN single point with band energies, 3 runs (78 atoms, 18 k-points): from 21 s (bands at 15 k-points) to 53 s (bands at 67 k-points) on 16 vCPUs (Intel Xeon), summing to 2.0 min.", "r²SCAN+SOC single point with band energies (78 atoms, 18 k-points, with a search for the band edges over many further k-points): 88 s on 16 vCPUs (Intel Xeon).", "Together these used 63 vCPU-minutes."]}}